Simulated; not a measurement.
{"formula": "SrGeSe2", "space_group": "C2/c", "property": "band gap under pressure", "method": {"name": "r²SCAN+rVV10, from cells of slightly less and more volume with the shape and atoms relaxed, at 0 K", "program": "dft", "known_error": "In our tests of r²SCAN on nine mostly stiff crystals without moments, the gap's dE/d ln V was on average 1.0 eV from the measured one and its dE/dP 7 meV per GPa, though a soft crystal's error per GPa can be many times that."}, "notes": ["The remaining notes are on the crystal's structure and ground state.", "The gap in r²SCAN+rVV10 is typically 20 to 30% too narrow, by our tests."], "structure": {"cell": {"a": 8.542, "b": 8.801, "c": 7.221, "beta": 123.76}, "sites": [["Sr", "4e", 0, 0.1305, 0.25], ["Ge", "4e", 0, 0.5868, 0.25], ["Se", "8f", 0.2224, 0.3998, 0.2384]], "relaxed_in": "r²SCAN+rVV10", "starting_structure": "a calculated one from the Alexandria database"}, "values": {"gap_slope_with_pressure_meV_per_GPa": -85.6, "gap_slope_with_log_volume_eV": 3.02, "least_direct_gap_slope_with_log_volume_eV": 3.17, "hydrostatic_bulk_modulus_GPa": 35.3}, "ground_state": {"method": "r²SCAN+rVV10", "program": "dft", "energy_above_hull_meV_per_atom": 87, "band_gap_eV": 1.51, "magnetic_order": "none"}, "notes_on_the_results": {"notes": ["With 2% less and more volume (steps of 0.02 in ln V), and the shape and atoms relaxed, the pressure changes by +0.74 and −0.67 GPa, which is a bulk modulus of 35.3 GPa. Each 1% of volume changes a by 0.23%, b by 0.48% and c by 0.31%, and the angles too.", "The r²SCAN+rVV10 gap changes by −61 meV when squeezed and by +60 meV when stretched, so dE/d ln V is 3.02 eV and dE/dP is −85.6 meV per GPa.", "The least direct gap changes by −64 meV when squeezed and by +63 meV when stretched, so its dE/d ln V is 3.17 eV and its dE/dP is −89.8 meV per GPa.", "The remaining notes are on the crystal's structure and ground state.", "Another structure of this formula, one from OQMD in space group Pmc2_1, lies 45 meV per atom below the crystal."]}, "run_times": {"this_property": ["r²SCAN+rVV10 relaxation in a fixed cell, 7 runs (8 atoms, 180 k-points): from 7 s (1 step) to 18 s (5 steps) on 16 vCPUs (AMD EPYC), summing to 95 s.", "r²SCAN+rVV10 single point with band energies, 3 runs (8 atoms, 45 k-points): from 14 s (bands at 62 k-points) to 15 s (bands at 48 k-points) on 4 vCPUs (AMD EPYC), summing to 44 s.", "Together these used 28 vCPU-minutes."]}}